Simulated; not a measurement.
{"formula": "Na2CuH3", "space_group": "Cmce", "property": "point defect", "of": {"defect": "Mg on Cu's site"}, "method": {"name": "r²SCAN supercell at one k-point, searched from several starting structures in PBEsol, corrected for its size, and set against HSE06's band edges", "program": "VASP 6.6.1, with our DFT code for the band edges and the permittivity, and pydefect 0.10.1 for the correction"}, "notes": ["Charges from +1 to −1 were calculated, in a supercell of 96 atoms whose images lie 10.1 Å apart. There, at one mean-value k-point, away from Γ, VASP relaxed twelve defect structures with PBEsol, and then, with r²SCAN, the best at each charge that the defect held. A relaxation stops, often at its first step in the second functional, once it is predicted to gain under 4 meV more in the first or 8 meV in the second, and that gain is counted. One that runs out of steps may have up to 50 meV left. The size correction (after Kumagai and Oba) uses a static permittivity of 9.9 to 12.4 by axis.", "The remaining notes are on the crystal's structure and ground state.", "The gap in r²SCAN is typically 20 to 30% too narrow, by our tests."], "caution": "Some of these results are doubtful; see the notes after them.", "structure": {"cell": {"a": 5.058, "b": 9.865, "c": 11.423}, "sites": [["Na", "8f", 0, 0.0472, 0.1527], ["Na", "8f", 0, 0.1508, 0.5708], ["Cu", "8f", 0, 0.2462, 0.3298], ["H", "8e", 0.25, 0.303, 0.25], ["H", "8f", 0, 0.0868, 0.366], ["H", "8f", 0, 0.1553, 0.9456]], "relaxed_in": "r²SCAN", "starting_structure": "a guess, made by putting other elements into another crystal's structure, and relaxing or resizing it with learned potentials"}, "values": {"host_band_gap_eV": 3.65, "stable_charges": [1, 0, -1], "transition_levels": [{"charges": "+1/0", "above_valence_band_eV": 2.65, "below_conduction_band_eV": 1.0}, {"charges": "0/-1", "above_valence_band_eV": 2.66, "below_conduction_band_eV": 0.98}], "formation_energy_with_fermi_level_at_valence_band_top_eV": {"+1": -0.72, "0": 1.93, "-1": 4.59}, "formation_energy_with_fermi_level_in_mid_gap_eV": 1.1, "growth_for_these_energies": {"chemical_potentials_from_elements_at_0_K_eV": {"Mg": -0.53, "Cu": 0.0}, "in_equilibrium_with": ["elemental Cu", "solid NaH from the Materials Project", "solid NaMgH₃ from the Materials Project"]}, "unpaired_electrons": {"+1": 0, "0": 1, "-1": 0}, "capture_of_a_carrier": {"charge_before": 0, "captures": "hole", "zero_phonon_line_eV": 2.65, "relaxation_energy_eV": 0.93, "mean_phonon_energy_meV": 104, "huang_rhys_factor": 8.9, "classical_barrier_to_nonradiative_capture_eV": 0.79, "emission_peak_if_radiative_eV": 1.72, "emission_width_at_300_K_eV": 0.75}}, "ground_state": {"method": "r²SCAN", "program": "our DFT code", "energy_above_hull_meV_per_atom": 0, "magnetic_order": "none"}, "notes_on_the_results": {"notes": ["Aligned by the mean electrostatic potential, HSE06's valence-band top lies 0.68 eV below r²SCAN's, and its conduction-band bottom 0.06 eV above r²SCAN's, whose gap is 2.90 eV with the supercell's settings. Unless it is said below, a deep level stays put while those edges move, so its depth changes by that edge's shift.", "At a charge of +1, it has 4 H at 1.81 to 1.86 Å, where Cu had 4 H at 1.63 to 1.66 Å. At a charge of 0, with one unpaired electron and 51% of the atoms' spin on one Cu, one Mg and one H, it has 4 H at 1.90 to 1.98 Å, where Cu had 4 H at 1.63 to 1.66 Å. At a charge of −1, it has 4 H at 1.90 to 2.05 Å, where Cu had 4 H at 1.63 to 1.66 Å, and lies 0.4 Å off the site, and one H atom has moved 1.3 Å off its site.", "By these energies the crystal can't form from H₂ at 1000 K and 1 bar (−0.71 eV for H), so the growth that needs the least of that gas is taken, whether or not it is the best.", "At a charge of 0 the defect can capture a hole from the valence-band top, which frees 2.65 eV. The atoms then move, by 2.4 amu^½ Å in mass-weighted distance, and give 0.93 eV to phonons, so the emission peaks at 1.72 eV. Of that relaxation, 0.25 eV is the correction for the cell's size, mostly for the ions' polarisation beyond it. The motion and its forces are only those within the cell. By the forces that set off that motion, the phonons' mean energy is 104 meV, and so the Huang–Rhys factor is 8.9. That makes the band 0.73 eV wide at half its height in the cold, and 0.75 eV at 300 K. The two states' parabolas cross 0.79 eV up, which is the classical barrier to capture without light. Any error in HSE06's gap passes into these energies. Stiff modes rule the phonons' mean energy, so the Huang–Rhys factor is a lower bound. The hole is taken from its band's edge, though by this method it first traps itself in this crystal, by perhaps 0.16 eV, which would lower the zero-phonon line by as much. In our tests in GaN, this method's emission peaks were 0.15 to 0.9 eV too low.", "With the Fermi level less than 0.72 eV above the valence-band top its energy is below zero, so it would form until it had pushed the Fermi level back.", "The charge 0 is stable by only 0.01 eV, which is within this method's error, so it may not be stable at all. Only the nearest neighbours are listed, so longer bonds may be left out. HSE06 often makes so wide a gap too narrow, by a few tenths of an eV or, in the widest, by over 2 eV, so levels may lie further from one edge or both than is given, and one just inside the true gap may be missed. The edges' error also passes into the formation energies of charged states, and of those with a shallow or localised carrier.", "The remaining notes are on the crystal's structure and ground state.", "Learned potentials relaxed some other structures of this formula and put them higher, and DFT didn't calculate them, so one may still be lower."], "on_the_method": {"known_error": "Twenty donors' levels were 0.15 eV from measured ones on average, but the seven deeper than 0.1 eV were 0.4 off and the worst 1.4; formation energies were 0.5 eV off for Schottky and Frenkel pairs, nearly all in halides, and a like calculation of neutral oxygen vacancies was 0.8 eV off."}}, "run_times": {"this_property": ["Our DFT code, r²SCAN single point (24 atoms, 30 k-points): 9 s on 4 vCPUs (Intel Xeon).", "Our DFT code, HSE06 single point with band energies (24 atoms, 30 k-points, bands at 2 k-points): 54 s on 16 vCPUs (AMD EPYC).", "Our DFT code, r²SCAN single point with band energies (24 atoms, 108 k-points, bands at 4 k-points): 18 s on 4 vCPUs (Intel Xeon).", "Our DFT code, r²SCAN DFPT Γ-point phonons, permittivity and Born charges with their ground state (24 atoms, 81 k-points, further k-points of its own for the field's response): 84 s on 16 vCPUs (Intel Xeon).", "pydefect, finite-size charge corrections, 13 runs: 2 s each on 4 vCPUs (AMD EPYC), summing to 26 s.", "Its runs, timed or not, include those on the perfect crystal, and any on an element, but not those behind its hull of competing phases."]}}